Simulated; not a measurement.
{"formula": "Hg4BeSe5", "space_group": "I-4", "property": "Bader charges", "method": {"name": "r²SCAN+rVV10, with Bader's analysis of the density", "program": "our DFT code", "known_error": "In our tests on over 100 crystals, our DFT code's and VASP's mean charges of an element differed by 0.01 e in the median, and by about 0.3 e at most, in perchlorates, where our DFT code's match a calculation with all the electrons."}, "notes": ["Sites are numbered by element in the order of the structure's list, and are given only where an element's atoms differ by 0.05 e or more.", "A Bader charge is not an oxidation state: in a salt it's usually smaller, and in an alloy it also counts how the atoms share the space.", "Our own script averages the atoms' charges, and gives any maximum of the density on a bond between two like atoms of a non-metal or metalloid to those atoms.", "The values leave out spin–orbit coupling.", "The remaining notes are on the crystal's structure and ground state.", "With spin–orbit coupling a gap in r²SCAN+rVV10 is usually too narrow, so it needn't be nearer the real one than the gap without."], "caution": "The crystal's structure or ground state is in some doubt; see the notes after the results.", "values": {"mean_charges_e": {"Hg": 0.44, "Be": 1.63, "Se": -0.67}, "charges_of_unlike_sites_e": {"Se1": -0.45, "Se2": -0.73}, "mean_basin_volumes_Å3": {"Hg": 26.3, "Be": 2.4, "Se": 30.4}}, "structure": {"cell": {"a": 9.333, "c": 5.963}, "sites": [["Hg", "8g", 0.1007, 0.2872, 0.4986], ["Be", "2a", 0, 0, 0], ["Se", "2c", 0, 0.5, 0.25], ["Se", "8g", 0.0845, 0.8201, 0.7891]], "relaxed_in": "r²SCAN+rVV10", "starting_structure": "a calculated one, made by putting other elements into a structure from the Materials Project or the Crystallography Open Database and relaxing it with the learned potential PET-OMat"}, "ground_state": {"method": "r²SCAN+rVV10", "program": "our DFT code", "energy_above_hull_meV_per_atom": 34, "magnetic_order": "none"}, "notes_on_the_results": {"notes": ["The remaining notes are on the crystal's structure and ground state.", "In r²SCAN+rVV10, a gap as narrow as this crystal's is often half the real one, or less."]}, "run_times": {"this_property": ["Our DFT code, r²SCAN+rVV10 single point with Bader charges (10 atoms, 160 k-points): 42 s on 4 vCPUs (AMD EPYC)."]}}